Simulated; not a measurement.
{"formula": "PbTi2O5", "space_group": "Pmmn", "property": "lattice thermal conductivity", "of": {"temperature_K": 600}, "method": {"name": "the phonons' Boltzmann equation with three-phonon, four-phonon and isotope scattering, and wave-like tunnelling between branches, on forces from r²SCAN", "program": "The DFT code, phono3py 4.13 and FourPhonon 1.3, with our own scripts for the force constants", "known_error": "In our tests near 300 K, some in PBEsol, crystals that were too anharmonic for this method or had imaginary modes came out at 0.3 to 4 times the measured value."}, "notes": ["The crystal is taken as perfectly ordered, and any mixing of its elements on one kind of site, as in a solid solution, would usually lower the conductivity, and greatly if their masses differ widely.", "Wavevectors q are in the reciprocal axes of the conventional cell.", "The vibrations are calculated without spin–orbit coupling, which can shift them with such heavy atoms.", "The remaining notes are on the crystal's structure and ground state.", "The gap in r²SCAN is typically 20 to 30% too narrow, by our tests."], "caution": "Some of these results are doubtful; see the notes after them.", "values": {"conductivity_W_per_m_K": null}, "structure": {"origin_choice": 2, "cell": {"a": 3.744, "b": 11.586, "c": 5.071}, "sites": [["Pb", "2a", 0.25, 0.25, 0.1214], ["Ti", "4e", 0.25, 0.5954, 0.3965], ["O", "2b", 0.25, 0.75, 0.5317], ["O", "4e", 0.25, 0.0744, 0.4881], ["O", "4e", 0.25, 0.6158, 0.0637]], "relaxed_in": "r²SCAN", "starting_structure": "a calculated one, made by putting other elements into a structure from the Materials Project or the Crystallography Open Database and relaxing it with the learned potential PET-OMat"}, "ground_state": {"method": "r²SCAN", "program": "dft", "energy_above_hull_meV_per_atom": 39, "magnetic_order": "none"}, "notes_on_the_results": {"notes": ["The conductivity isn't settled, since at 600 K the calculated widths of its phonons are on average 8.8% of their frequencies, and we trust this perturbation theory only up to 8%. The fitted force constants give no imaginary phonon.", "The solution itself came to 1.81 W/(m K), as a mean over directions. That and the figures below may be far off, and count as no values. In our tests, crystals that were too anharmonic mostly came out at 0.4 to 0.9 times their measured conductivities, but CuI at 4 times. The force constants were fitted to the forces in 86 randomly displaced supercells, with Born charges found by perturbation theory with r²SCAN.", "By direction, the solution came to 2.44 W/(m K) along a, 1.97 along b and 1.03 along c.", "The heat capacity is 2.79 MJ/(m³ K). In displacements as large as classical thermal motion's, the cubic forces are 22% of the harmonic ones. The strongest bonds set that figure, which says little of a loosely held atom. Over all the modes, most of which carry little heat, the phonons' widths are on average 8.8% of their frequencies. Four-phonon collisions make 25% of the scattering of those that carry the heat.", "Half of the heat is carried by phonons below 156 cm⁻¹, and nine tenths below 645, in a spectrum that reaches 946 and whose widest gap runs from 726 to 810. Half is carried by free paths of over 1.0 nm, in modes that hold 8.2% of the heat capacity. Half is carried by phonons that are faster than 2.3 km/s, and half by those that live longer than 0.37 ps. These medians follow whichever modes still carry the heat, so more scattering can raise them. Those figures are of the mean over directions. In the worst one, half of the heat is carried by modes that hold 1.4% of the heat capacity, and the carriers' velocities have a median component that way of 1.6 km/s, and their lifetimes a median of 0.36 ps. In the best, those are 4.2%, 2.2 km/s and 0.38 ps.", "By frequency, in steps of 100 cm⁻¹ from zero, the shares of the heat are 41, 12, 8, 15, 5, 7, 6, 0 and 5%, with 1% above 900. By branch, counted from the lowest at each wavevector, the first 6 carry 14, 9, 10, 2, 2 and 2%, and the other 42 together 61%.", "These are the 8 modes with the largest shares of the heat on this mesh of 585 wavevectors, each with its number of equivalent wavevectors, its frequency, speed and lifetime, and their joint share: branch 3 at q = (0, 1/5, 0), ×2, 27 cm⁻¹, 3.9 km/s, 19 ps, 2.5%; branch 3 at q = (0, 1/5, 1/9), ×4, 34 cm⁻¹, 3.0 km/s, 11 ps, 1.8%; branch 2 at q = (1/13, 0, 0), ×2, 26 cm⁻¹, 3.4 km/s, 11 ps, 1.4%; branch 3 at q = (0, 0, 1/9), ×2, 18 cm⁻¹, 2.6 km/s, 17 ps, 1.3%; branch 2 at q = (1/13, 1/5, 0), ×4, 23 cm⁻¹, 2.7 km/s, 9.9 ps, 1.3%; branch 1 at q = (1/13, 0, 1/9), ×4, 17 cm⁻¹, 2.2 km/s, 13 ps, 1.2%; branch 1 at q = (1/13, 1/5, 1/9), ×8, 22 cm⁻¹, 2.2 km/s, 7.7 ps, 1.2%; branch 2 at q = (1/13, 0, 1/9), ×4, 31 cm⁻¹, 2.9 km/s, 7.1 ps, 1.1%. The modes nearest Γ also stand for the longer waves that the mesh misses, so their shares, and those of the lowest frequencies, depend on the mesh. The four-phonon rates are sampled at random, so the lifetime and share of a mode that is scattered mostly that way can be far off.", "It would be 25% higher without four-phonon scattering, the same with one isotope of each element, and the same by relaxation times, which treat every collision as resisting the flow. Tunnelling between modes gives 37% of it, or 0.67 W/(m K), which is left out of the shares of the heat above. Our own correction for the longest sound waves, which phono3py's mesh samples poorly, gives 4% of the conductivity. In grains of 100 nm, whose walls scatter every phonon, it is 1.74 W/(m K), or 96% as much. Of the heat in those grains, tunnelling aside, half is carried below 202 cm⁻¹ and nine tenths below 656, and the lowest three branches carry 29%. With the bulk crystal's tunnelling, the conductivity within such a grain is 2.34 W/(m K) along a, 1.87 along b and 0.99 along c. Tunnelling isn't calculated again for the mean values without four-phonon scattering, with one isotope of each element and in grains, but is held at 0.67 W/(m K).", "By the fitted force constants, the lowest optical mode at Γ is 35 cm⁻¹, moving the atoms mostly along a, with 100% of its kinetic energy on Pb; and the lowest mode of the waves that double the cell, at q = (0, 0, 1/2), is 8 cm⁻¹, with 61% of its kinetic energy on Pb, 22% on Ti and 17% on O. Under 40 cm⁻¹ the fit can be off by tens of cm⁻¹, and can hide a weak instability.", "At 600 K its phonons are strongly damped. Heat then also shifts their frequencies, which is left out, and can change the value by a third or more.", "In its harmonic spectrum, by frozen waves, a mode at Γ or on the zone's boundary is too soft, beside the calculation's noise, to be sure of its frequency or that it's real."]}, "run_times": {"this_property": ["Drawing of randomly displaced supercells: 2 s on 4 vCPUs (AMD EPYC).", "r²SCAN single point, 52 runs: from 12 s (80 atoms, 4 k-points) to 24 s (80 atoms, 2×2×2 k-mesh) on 16 vCPUs (AMD EPYC), summing to 14 min.", "r²SCAN single point, 38 runs: from 14 s (48 atoms, 4 k-points) to 31 s (48 atoms, 2×2×2 k-mesh) on 4 vCPUs (AMD EPYC), summing to 15 min.", "r²SCAN DFPT permittivity and Born charges with their ground state (16 atoms, 72 k-points, further k-points of its own for the field's response): 16 s on 16 vCPUs (AMD EPYC).", "phono3py and FourPhonon, phonon Boltzmann transport with three-phonon scattering and randomly sampled four-phonon processes, after a fit of force constants to given forces (16 atoms, 585 three-phonon q-points): 4.3 min on 16 vCPUs (Intel Xeon).", "Together these used 5.9 vCPU-hours."]}}